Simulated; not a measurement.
{"material": "In₀.₀₆₂₅Al₀.₀₆₂₅Ga₀.₈₇₅N/In₀.₁₈₇₅Al₀.₈₁₂₅N on GaN(0001)", "family": "junctions of wurtzite nitrides and oxides", "design": {"substrate": "GaN", "face": "0001", "first": "In0.0625Al0.0625Ga0.875N", "second": "In0.1875Al0.8125N"}, "junction": "In₀.₀₆₂₅Al₀.₀₆₂₅Ga₀.₈₇₅N/In₀.₁₈₇₅Al₀.₈₁₂₅N on GaN(0001)", "substrate": "GaN", "face": "0001", "method": "VASP 6.6.1, with our DFT code for larger cells. Each layer is strained to the substrate's lattice and relaxed in r²SCAN+rVV10. Its band edges are HSE06's, plus the shift that spin–orbit coupling gives the valence edge in r²SCAN. A superlattice of the two, relaxed in r²SCAN, lines them up. An alloy's conduction edge is the centre of its lowest unfolded valley. For the second layer, our DFT code then relaxed the small cell and several random ones of 256 atoms in r²SCAN+rVV10, under the same strain, and calculated their levels in HSE06. The random cells' mean edges take the place of the small cell's. They are lined up with that cell by the mean potential at their atoms. The two programs' energies are matched at the small cell's highest filled and lowest empty levels, and our DFT code's unfolded weights are scaled to match VASP's in the small cell. The superlattice, the spin–orbit shift and the structures that are shown are the small cell's.", "check_against_measurements": {"summary": "Against ten measured wurtzite junctions, all with GaN or ZnO as one side, changes in the barrier for holes were worse than predicting none. That comes from ScAlN on GaN, which missed a second-hand value (Jin et al., 2020, as quoted by Lonergan et al., 2026) by 0.79 eV. Our DFT code gives the same barrier within 0.01, and the cause is unchecked. Scandium was left out of these rules after that was seen. The other nine missed by 0.07 on average, where their measured barriers average only 0.11 and none is over 0.25, so they miss the bar too. Of four barriers for electrons, two came out at about half the measured value, and one at over twice it. Larger barriers are unchecked, and the gaps weren't scored.", "properties": {"barrier for electrons": {"bar": "missed, with only four measured junctions against the six needed, which were 0.18 eV off on barriers that average 0.33", "least_change_taken_as_resolved": "0.35 eV"}, "barrier for holes": {"bar": "missed, with an error in a change of 0.25 eV, or 0.09 without one junction with scandium, where predicting no change has 0.17 and the bar is half of that", "least_change_taken_as_resolved": "0.35 eV"}}, "failed": {"barrier for holes, counting one junction with scandium, which was then left out of the family": "an error in a change of 0.25 eV, against a bar of 0.09 and 0.17 for predicting no change"}}, "limits": "The atoms are at rest and the interfaces abrupt. Each layer is taken as coherent and uniform, whether or not it could be grown so. This method's gaps are mostly too small, by up to about 0.3 eV in cubic III–V compounds, 0.5 in cubic II–VI ones and 0.9 in ZnO, so it can close a narrow gap that is really open. On this polar face the layers' polarisation gives them fields. The barriers are the steps at the interfaces, without those. In the second layer, the small cell lines indium up in a chain, which tends to lift and split its top valence levels. That is why the edges are from larger cells. The splitting and the structures that are shown, the superlattice's too, have the chain, and aren't the random alloy's. The random cells' standard errors are only from the scatter between them, and their edges aren't known to have converged with their size. In the second layer, the highest level of some random cells is a tail state with little of Γ's weight, and their band itself lies lower. The alloy of the first layer has only its small cell. An alloy's small cell can split its top valence bands without any strain, which lifts its valence edge. The small cell also mixes the valleys, so the conduction edge can lie 0.3 eV or more above the cell's lowest level, and is then uncertain by about 0.1. The line-up is the mean over two cuts of the alloy's cell, of which the first is shown. The check against measurements was made without the larger cells, so it doesn't test that step.", "definition": "A barrier is the step in energy that a carrier meets in passing from the first layer into the second, as the mean of the superlattice's two interfaces. For electrons it is the second layer's conduction edge less the first's, and for holes the first layer's valence edge less the second's.", "barriers_eV": {"HSE06": {"electrons": 0.418, "holes": 0.416}, "HSE06 with spin–orbit coupling": {"electrons": 0.418, "holes": 0.419}}, "alignment_as_calculated": "of type I, with both carriers in the first layer", "fields_along_0001_in_the_superlattices_layers_MV_per_cm": [-2.1, 2.9], "first_layer": {"material": "In0.0625Al0.0625Ga0.875N", "cell": "one special quasirandom structure of 32 atoms", "unstrained_a_by_Vegards_law_A": 3.199, "mean_strain_in_plane_percent": -0.53, "strain_along_growth_axis_percent": 0.38, "mean_tensile_stress_in_plane_GPa": -2.3, "mean_bond_lengths_A": {"Al–N": 1.896, "Ga–N": 1.947, "In–N": 2.09}, "band_gap_eV": {"HSE06": 3.071, "HSE06 with spin–orbit coupling": 3.071}, "HSE06_valleys_above_conduction_edge_eV": {"Γ": [0.0], "U": [2.19, 2.18, 2.19], "K": [3.05], "M": [3.22, 3.24, 3.22]}, "r2SCAN_splitting_of_top_two_valence_bands_by_strain_and_the_cells_low_symmetry_eV": 0.009, "structure_before_relaxing": {"cell_A": [[6.364, 0.0, 0.0], [-3.182, 5.511, 0.0], [0.0, 0.0, 10.435]], "symbols": ["In", "N", "Ga", "N", "Ga", "N", "Ga", "N", "Ga", "N", "Al", "N", "Ga", "N", "Ga", "N", "Ga", "N", "Ga", "N", "Ga", "N", "Ga", "N", "Ga", "N", "Ga", "N", "Ga", "N", "Ga", "N"], "positions_A": [[0.0, 1.837, 1.304], [0.0, 1.837, 3.261], [1.591, 0.919, 3.913], [1.591, 0.919, 0.652], [0.0, 1.837, 6.522], [0.0, 1.837, 8.479], [1.591, 0.919, 9.131], [1.591, 0.919, 5.87], [-1.591, 4.593, 1.304], [-1.591, 4.593, 3.261], [0.0, 3.674, 3.913], [0.0, 3.674, 0.652], [-1.591, 4.593, 6.522], [-1.591, 4.593, 8.479], [0.0, 3.674, 9.131], [0.0, 3.674, 5.87], [3.182, 1.837, 1.304], [3.182, 1.837, 3.261], [4.773, 0.919, 3.913], [4.773, 0.919, 0.652], [3.182, 1.837, 6.522], [3.182, 1.837, 8.479], [4.773, 0.919, 9.131], [4.773, 0.919, 5.87], [1.591, 4.593, 1.304], [1.591, 4.593, 3.261], [3.182, 3.674, 3.913], [3.182, 3.674, 0.652], [1.591, 4.593, 6.522], [1.591, 4.593, 8.479], [3.182, 3.674, 9.131], [3.182, 3.674, 5.87]]}, "structure_after_relaxing": {"cell_A": [[6.364, 0.0, 0.0], [-3.182, 5.511, 0.0], [0.0, 0.0, 10.442]], "symbols": ["In", "N", "Ga", "N", "Ga", "N", "Ga", "N", "Ga", "N", "Al", "N", "Ga", "N", "Ga", "N", "Ga", "N", "Ga", "N", "Ga", "N", "Ga", "N", "Ga", "N", "Ga", "N", "Ga", "N", "Ga", "N"], "positions_A": [[0.0, 1.838, 1.337], [0.0, 1.877, 3.454], [1.606, 0.909, 3.955], [1.681, 0.861, 0.594], [0.0, 1.849, 6.514], [0.0, 1.84, 8.482], [1.603, 0.909, 9.1], [1.599, 0.917, 5.901], [-1.579, 4.595, 1.305], [-1.551, 4.573, 3.283], [0.0, 3.689, 3.953], [0.0, 3.78, 0.589], [-1.593, 4.588, 6.518], [-1.6, 4.585, 8.463], [-0.0, 3.69, 9.101], [0.0, 3.689, 5.845], [3.182, 1.826, 1.293], [3.182, 1.832, 3.259], [4.758, 0.909, 3.955], [4.683, 0.861, 0.594], [3.182, 1.848, 6.529], [3.182, 1.85, 8.473], [4.761, 0.909, 9.1], [4.765, 0.917, 5.901], [1.579, 4.595, 1.305], [1.551, 4.573, 3.283], [3.182, 3.674, 3.902], [3.182, 3.676, 0.666], [1.593, 4.588, 6.518], [1.6, 4.585, 8.463], [3.182, 3.676, 9.138], [3.182, 3.676, 5.858]]}}, "second_layer": {"material": "In0.1875Al0.8125N", "cell": "one special quasirandom structure of 32 atoms, and 12 random cells of 256 for its edges", "unstrained_a_by_Vegards_law_A": 3.184, "mean_strain_in_plane_percent": -0.06, "strain_along_growth_axis_percent": 0.4, "mean_tensile_stress_in_plane_GPa": 0.3, "mean_bond_lengths_A": {"Al–N": 1.908, "In–N": 2.101}, "band_gap_eV": {"HSE06": 3.904, "HSE06 with spin–orbit coupling": 3.908}, "standard_errors_of_the_random_cells_mean_eV": {"valence_edge": 0.02, "conduction_edge": 0.005, "gap": 0.024}, "small_cells_HSE06_valleys_above_its_own_conduction_edge_eV": {"Γ": [0.0], "U": [1.66, 1.71, 1.66], "K": [2.11], "M": [2.46, 2.54, 2.46]}, "small_cells_r2SCAN_splitting_of_top_two_valence_bands_by_strain_and_its_low_symmetry_eV": 0.318, "small_cells_own_highest_level_above_the_valence_edge_eV": 0.244, "structure_before_relaxing": {"cell_A": [[6.364, 0.0, 0.0], [-3.182, 5.511, 0.0], [0.0, 0.0, 10.224]], "symbols": ["In", "N", "Al", "N", "Al", "N", "Al", "N", "Al", "N", "Al", "N", "Al", "N", "Al", "N", "In", "N", "Al", "N", "Al", "N", "Al", "N", "Al", "N", "In", "N", "Al", "N", "Al", "N"], "positions_A": [[0.0, 1.837, 1.278], [0.0, 1.837, 3.195], [1.591, 0.919, 3.834], [1.591, 0.919, 0.639], [0.0, 1.837, 6.39], [0.0, 1.837, 8.307], [1.591, 0.919, 8.946], [1.591, 0.919, 5.751], [-1.591, 4.593, 1.278], [-1.591, 4.593, 3.195], [0.0, 3.674, 3.834], [0.0, 3.674, 0.639], [-1.591, 4.593, 6.39], [-1.591, 4.593, 8.307], [0.0, 3.674, 8.946], [0.0, 3.674, 5.751], [3.182, 1.837, 1.278], [3.182, 1.837, 3.195], [4.773, 0.919, 3.834], [4.773, 0.919, 0.639], [3.182, 1.837, 6.39], [3.182, 1.837, 8.307], [4.773, 0.919, 8.946], [4.773, 0.919, 5.751], [1.591, 4.593, 1.278], [1.591, 4.593, 3.195], [3.182, 3.674, 3.834], [3.182, 3.674, 0.639], [1.591, 4.593, 6.39], [1.591, 4.593, 8.307], [3.182, 3.674, 8.946], [3.182, 3.674, 5.751]]}, "structure_after_relaxing": {"cell_A": [[6.364, 0.0, 0.0], [-3.182, 5.511, 0.0], [0.0, 0.0, 10.261]], "symbols": ["In", "N", "Al", "N", "Al", "N", "Al", "N", "Al", "N", "Al", "N", "Al", "N", "Al", "N", "In", "N", "Al", "N", "Al", "N", "Al", "N", "Al", "N", "In", "N", "Al", "N", "Al", "N"], "positions_A": [[-0.0, 1.834, 1.306], [-0.0, 1.836, 3.461], [1.603, 0.891, 3.937], [1.574, 0.777, 0.466], [-0.0, 1.843, 6.389], [-0.0, 1.852, 8.305], [1.583, 0.904, 8.876], [1.594, 0.895, 5.847], [-1.572, 4.61, 1.198], [-1.461, 4.681, 3.131], [0.0, 3.717, 3.866], [0.0, 3.8, 0.558], [-1.576, 4.587, 6.458], [-1.58, 4.581, 8.331], [0.0, 3.685, 8.922], [-0.0, 3.694, 5.791], [3.182, 1.816, 1.251], [3.182, 1.692, 3.383], [4.761, 0.891, 3.937], [4.79, 0.777, 0.466], [3.182, 1.82, 6.452], [3.182, 1.837, 8.354], [4.781, 0.904, 8.876], [4.77, 0.895, 5.847], [1.572, 4.61, 1.198], [1.461, 4.681, 3.131], [3.182, 3.719, 3.877], [3.182, 3.816, 0.589], [1.576, 4.587, 6.458], [1.58, 4.581, 8.331], [3.182, 3.694, 8.915], [3.182, 3.674, 6.004]]}}, "superlattice_before_relaxing": {"cell_A": [[6.364, 0.0, 0.0], [-3.182, 5.511, 0.0], [0.0, 0.0, 31.054]], "symbols": ["In", "N", "Ga", "N", "Ga", "N", "Ga", "N", "Ga", "N", "Al", "N", "Ga", "N", "Ga", "N", "Ga", "N", "Ga", "N", "Ga", "N", "Ga", "N", "Ga", "N", "Ga", "N", "Ga", "N", "Ga", "N", "In", "N", "Ga", "N", "Ga", "N", "Al", "N", "Ga", "N", "Ga", "N", "Ga", "N", "Ga", "N", "In", "N", "Al", "N", "Al", "N", "Al", "N", "Al", "N", "Al", "N", "Al", "N", "Al", "N", "In", "N", "Al", "N", "Al", "N", "Al", "N", "Al", "N", "In", "N", "Al", "N", "Al", "N", "In", "N", "Al", "N", "Al", "N", "Al", "N", "In", "N", "Al", "N", "Al", "N", "In", "N"], "positions_A": [[0.0, 1.838, 1.337], [-0.0, 1.877, 3.454], [1.606, 0.909, 3.955], [1.681, 0.861, 0.594], [-0.0, 1.849, 6.514], [0.0, 1.84, 8.482], [1.603, 0.909, 9.1], [1.599, 0.917, 5.901], [-1.579, 4.595, 1.305], [-1.551, 4.573, 3.283], [-0.0, 3.689, 3.953], [0.0, 3.78, 0.589], [-1.593, 4.588, 6.518], [-1.6, 4.585, 8.463], [-0.0, 3.69, 9.101], [-0.0, 3.689, 5.845], [3.182, 1.826, 1.293], [3.182, 1.832, 3.259], [4.758, 0.909, 3.955], [4.683, 0.861, 0.594], [3.182, 1.848, 6.529], [3.182, 1.85, 8.473], [4.761, 0.909, 9.1], [4.765, 0.917, 5.901], [1.579, 4.595, 1.305], [1.551, 4.573, 3.283], [3.182, 3.674, 3.902], [3.182, 3.676, 0.666], [1.593, 4.588, 6.518], [1.6, 4.585, 8.463], [3.182, 3.676, 9.138], [3.182, 3.676, 5.858], [0.0, 1.838, 11.779], [-0.0, 1.877, 13.896], [1.606, 0.909, 14.397], [1.681, 0.861, 11.036], [-1.579, 4.595, 11.747], [-1.551, 4.573, 13.724], [-0.0, 3.689, 14.395], [0.0, 3.78, 11.031], [3.182, 1.826, 11.735], [3.182, 1.832, 13.701], [4.758, 0.909, 14.397], [4.683, 0.861, 11.036], [1.579, 4.595, 11.747], [1.551, 4.573, 13.724], [3.182, 3.674, 14.344], [3.182, 3.676, 11.108], [-0.0, 1.834, 16.969], [-0.0, 1.836, 19.124], [1.603, 0.891, 19.6], [1.574, 0.777, 16.129], [0.0, 1.843, 22.052], [-0.0, 1.852, 23.968], [1.583, 0.904, 24.539], [1.594, 0.895, 21.51], [-1.572, 4.61, 16.861], [-1.461, 4.681, 18.794], [-0.0, 3.717, 19.529], [0.0, 3.8, 16.221], [-1.576, 4.587, 22.121], [-1.58, 4.581, 23.994], [0.0, 3.685, 24.585], [0.0, 3.694, 21.454], [3.182, 1.816, 16.914], [3.182, 1.692, 19.046], [4.761, 0.891, 19.6], [4.79, 0.777, 16.129], [3.182, 1.82, 22.115], [3.182, 1.837, 24.017], [4.781, 0.904, 24.539], [4.77, 0.895, 21.51], [1.572, 4.61, 16.861], [1.461, 4.681, 18.794], [3.182, 3.719, 19.54], [3.182, 3.816, 16.252], [1.576, 4.587, 22.121], [1.58, 4.581, 23.994], [3.182, 3.694, 24.578], [3.182, 3.674, 21.667], [-0.0, 1.834, 27.23], [-0.0, 1.836, 29.385], [1.603, 0.891, 29.86], [1.574, 0.777, 26.39], [-1.572, 4.61, 27.122], [-1.461, 4.681, 29.055], [-0.0, 3.717, 29.79], [0.0, 3.8, 26.481], [3.182, 1.816, 27.175], [3.182, 1.692, 29.307], [4.761, 0.891, 29.86], [4.79, 0.777, 26.39], [1.572, 4.61, 27.122], [1.461, 4.681, 29.055], [3.182, 3.719, 29.801], [3.182, 3.816, 26.513]]}, "superlattice_after_relaxing": {"cell_A": [[6.364, 0.0, 0.0], [-3.182, 5.511, 0.0], [0.0, 0.0, 31.054]], "symbols": ["In", "N", "Ga", "N", "Ga", "N", "Ga", "N", "Ga", "N", "Al", "N", "Ga", "N", "Ga", "N", "Ga", "N", "Ga", "N", "Ga", "N", "Ga", "N", "Ga", "N", "Ga", "N", "Ga", "N", "Ga", "N", "In", "N", "Ga", "N", "Ga", "N", "Al", "N", "Ga", "N", "Ga", "N", "Ga", "N", "Ga", "N", "In", "N", "Al", "N", "Al", "N", "Al", "N", "Al", "N", "Al", "N", "Al", "N", "Al", "N", "In", "N", "Al", "N", "Al", "N", "Al", "N", "Al", "N", "In", "N", "Al", "N", "Al", "N", "In", "N", "Al", "N", "Al", "N", "Al", "N", "In", "N", "Al", "N", "Al", "N", "In", "N"], "positions_A": [[0.0, 1.842, 1.317], [0.0, 1.87, 3.451], [1.599, 0.901, 3.977], [1.68, 0.826, 0.614], [0.0, 1.84, 6.526], [0.0, 1.84, 8.487], [1.605, 0.913, 9.089], [1.595, 0.913, 5.916], [-1.558, 4.586, 1.381], [-1.539, 4.562, 3.34], [0.0, 3.671, 3.989], [0.0, 3.795, 0.561], [-1.595, 4.583, 6.517], [-1.6, 4.59, 8.457], [0.0, 3.694, 9.077], [0.0, 3.677, 5.871], [3.182, 1.78, 1.343], [3.182, 1.805, 3.301], [4.765, 0.901, 3.977], [4.684, 0.826, 0.614], [3.182, 1.842, 6.527], [3.182, 1.85, 8.467], [4.759, 0.913, 9.089], [4.769, 0.913, 5.916], [1.558, 4.586, 1.381], [1.539, 4.562, 3.34], [3.182, 3.657, 3.912], [3.182, 3.662, 0.872], [1.596, 4.583, 6.517], [1.601, 4.59, 8.457], [3.182, 3.678, 9.113], [3.182, 3.668, 5.868], [0.0, 1.856, 11.743], [0.0, 1.905, 13.863], [1.601, 0.903, 14.309], [1.684, 0.872, 11.025], [-1.582, 4.598, 11.702], [-1.554, 4.571, 13.665], [0.0, 3.721, 14.349], [0.0, 3.793, 10.999], [3.182, 1.846, 11.71], [3.182, 1.861, 13.682], [4.763, 0.903, 14.309], [4.68, 0.873, 11.025], [1.582, 4.598, 11.702], [1.554, 4.572, 13.665], [3.182, 3.711, 14.329], [3.182, 3.684, 11.074], [-0.0, 1.852, 16.977], [-0.0, 1.838, 19.135], [1.599, 0.895, 19.623], [1.591, 0.774, 16.208], [-0.0, 1.843, 22.062], [-0.0, 1.853, 23.961], [1.583, 0.905, 24.528], [1.591, 0.896, 21.519], [-1.564, 4.612, 16.921], [-1.458, 4.679, 18.832], [-0.0, 3.712, 19.561], [-0.0, 3.827, 16.241], [-1.575, 4.588, 22.127], [-1.577, 4.583, 23.986], [-0.0, 3.686, 24.575], [-0.0, 3.693, 21.467], [3.182, 1.835, 16.975], [3.182, 1.697, 19.089], [4.764, 0.895, 19.623], [4.773, 0.774, 16.208], [3.182, 1.819, 22.119], [3.182, 1.837, 24.007], [4.781, 0.905, 24.528], [4.773, 0.896, 21.519], [1.564, 4.612, 16.921], [1.457, 4.679, 18.832], [3.182, 3.725, 19.572], [3.182, 3.834, 16.322], [1.575, 4.588, 22.127], [1.577, 4.583, 23.986], [3.182, 3.696, 24.559], [3.182, 3.676, 21.683], [-0.0, 1.834, 27.207], [0.0, 1.831, 29.357], [1.617, 0.874, 29.792], [1.573, 0.778, 26.367], [-1.577, 4.608, 27.086], [-1.473, 4.667, 28.999], [0.0, 3.729, 29.724], [-0.0, 3.799, 26.456], [3.182, 1.827, 27.133], [3.182, 1.701, 29.246], [4.747, 0.874, 29.792], [4.791, 0.778, 26.367], [1.577, 4.608, 27.086], [1.473, 4.667, 28.999], [3.182, 3.714, 29.797], [3.182, 3.821, 26.471]]}, "run_times": ["r²SCAN+rVV10 relaxation of the 32-atom cell in our DFT code (32 atoms): 11 s on 16 vCPUs (AMD EPYC).", "HSE06 levels of the 32-atom cell in our DFT code (32 atoms): 21 s on 16 vCPUs (AMD EPYC).", "r²SCAN+rVV10 relaxation of a random cell of 256 atoms in our DFT code, 12 runs (256 atoms): 112 to 418 s each on 32 vCPUs (AMD EPYC, Intel Xeon).", "HSE06 levels of a random cell of 256 atoms in our DFT code, 12 runs (256 atoms): 11 to 21 s each on one H200."]}